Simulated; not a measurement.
{"formula": "Sc3CoIn3Sn2", "space_group": "P-62m", "property": "Bader charges", "method": {"name": "r²SCAN, with Bader's analysis of the density", "program": "our DFT code", "known_error": "In our tests on over 100 crystals, our DFT code's and VASP's mean charges of an element differed by 0.01 e in the median, and by about 0.3 e at most, in perchlorates, where our DFT code's match a calculation with all the electrons."}, "notes": ["A Bader charge is not an oxidation state: in a salt it's usually smaller, and in an alloy it also counts how the atoms share the space.", "Our own script averages the atoms' charges, and gives any maximum of the density on a bond between two like atoms of a non-metal or metalloid to those atoms.", "Electrons between the atoms, as in an electride, count as an atom's unless the density has a maximum there.", "The values leave out spin–orbit coupling.", "The remaining notes are on the crystal's structure and ground state.", "r²SCAN puts the magnetic metals Cr, Fe and Co too low in energy beside many of their compounds, so one that has been made can seem unstable, most of all where that element is among its competing phases."], "caution": "The crystal's structure or ground state is in some doubt; see the notes after the results.", "values": {"mean_charges_e": {"Sc": 1.47, "Co": -0.96, "In": -0.21, "Sn": -1.41}, "mean_basin_volumes_Å3": {"Sc": 13.1, "Co": 18.0, "In": 23.3, "Sn": 33.2}}, "structure": {"cell": {"a": 7.362, "c": 4.123}, "sites": [["Sc", "3f", 0.3761, 0, 0], ["Co", "1a", 0, 0, 0], ["In", "3g", 0.7637, 0, 0.5], ["Sn", "2d", "1/3", "2/3", 0.5]], "relaxed_in": "r²SCAN", "starting_structure": "a guess, made by putting other elements into a known structure and scaling its cell"}, "ground_state": {"method": "r²SCAN", "program": "our DFT code", "energy_above_hull_meV_per_atom": 55, "magnetic_order": "antiferromagnetic"}, "notes_on_the_results": {"notes": ["The remaining notes are on the crystal's structure and ground state.", "Only some starts reach its moments, and DFT often gives such a metal moments that the real one lacks, so this one's may not be real."]}, "run_times": {"this_property": ["Our DFT code, r²SCAN single point with Bader charges (18 atoms, 288 k-points, spin-polarised): 65 s on 16 vCPUs (AMD EPYC)."]}}